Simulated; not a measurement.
{"formula": "AgAuTeSe3", "space_group": "P2_1/m", "property": "point defect", "of": {"defect": "Te vacancy"}, "method": {"name": "HSE06 supercell at one k-point, with the atoms held where r²SCAN+rVV10 left them after a search in PBEsol, and corrected for its size", "program": "VASP 6.6.1, with our DFT code for the band gap and the permittivities, and pydefect 0.10.1 for the correction", "known_error": "This sort of defect wasn't checked systematically, but donors' levels deeper than 0.1 eV were 0.3 eV from measured ones on average, and anion vacancies' 0.5 eV; those tests had no host whose gap r²SCAN closes."}, "notes": ["Charges from −2 to −4 were calculated, in a supercell of 48 atoms whose images lie 11.6 Å apart. There, at one mean-value k-point, away from Γ, VASP relaxed nine defect structures with PBEsol, and then, with r²SCAN+rVV10, the best at each charge that the defect held. A relaxation stops, often at its first step in the second functional, once it is predicted to gain under 4 meV more in the first or 8 meV in the second, and that gain is counted. One that runs out of steps may have up to 50 meV left. The size correction (after Kumagai and Oba) uses a static permittivity of 11 to 28 by axis, from our DFT code's perturbation theory with r²SCAN. That functional gives this crystal next to no gap, so the permittivity is a rough one, from a coarse k-mesh that avoids the points of high symmetry, and with the response to a field in HSE06.", "The remaining notes are on the crystal's structure and ground state.", "r²SCAN+rVV10 puts Cu's and Ag's filled d levels too high, so such a compound's gap is typically 0.6 to 1.1 eV too narrow, and can close."], "caution": "Some of these results are doubtful; see the notes after them.", "structure": {"cell": {"a": 4.437, "b": 7.856, "c": 8.646, "beta": 96.69}, "sites": [["Ag", "2e", 0.4893, 0.25, 0.6482], ["Au", "2a", 0, 0, 0], ["Te", "2e", 0.3828, 0.25, 0.9502], ["Se", "2e", 0.3977, 0.25, 0.35], ["Se", "4f", 0.0628, 0.0102, 0.2923]], "relaxed_in": "r²SCAN+rVV10", "starting_structure": "a calculated one, made by putting other elements into a structure from the Materials Project or the Crystallography Open Database and relaxing it with the learned potential PET-OMat"}, "values": {"host_band_gap_eV": 0.22, "stable_charges": null, "transition_levels": [{"charges": "0/-1", "above_valence_band_eV": null, "below_conduction_band_eV": null}, {"charges": "-1/-2", "above_valence_band_eV": null, "below_conduction_band_eV": null}]}, "ground_state": {"method": "r²SCAN+rVV10", "program": "our DFT code", "energy_above_hull_meV_per_atom": 36, "magnetic_order": "none"}, "notes_on_the_results": {"notes": ["VASP then ran HSE06 on two of the defect's structures and on the perfect cell, with the atoms held. Those are the states that were stable in r²SCAN or might become so, and the hybrid hasn't tested any other charge. The valence-band top is the perfect cell's highest level, moved by r²SCAN's step from its k-point to the true top, and the gap of 0.2 eV is HSE06's by our DFT code. Spin–orbit coupling is left out, and may narrow that gap by up to a few tenths of an eV.", "The study in r²SCAN has these doubts. A separate search, for the crystal's doping limits, found this defect lower, with a formation energy at the valence-band top of 1.95 eV at a charge of −1. So which charges are stable isn't settled, nor is any level or energy that this undercuts. The hybrid ran only on its structures, so a level beside a charge of 0, −1 and −2 isn't settled here either.", "As the Fermi level rises through the gap, the defect's charge seems to go from 0 to −1, then −2. (0/−1) is shallow: no supercell had that charge, and a hydrogen-like model with a calculated band mass of 0.33 free-electron masses binds it by roughly 0.017 eV. (−1/−2) is shallow: no supercell had that charge, and a hydrogen-like model with a calculated band mass of 0.33 free-electron masses binds it by roughly 0.067 eV. No positive state was found to be stable in the gap.", "Counting from the valence-band top, the study from r²SCAN+rVV10's energies, in the same gap, has (0/−1) shallow, about 0.017 eV from the valence-band top by a hydrogen-like model; (−1/−2) shallow, about 0.067 eV from the valence-band top by a hydrogen-like model. Not all of that study's levels are settled.", "At a charge of −2, its 2 nearest Au (at first 2.66 Å away) move about 0.3 Å inwards, and its nearest Ag (at first 2.71 Å away) moves about 0.25 Å inwards.", "No run was made at a charge of 0 and −1, so a deeper state there isn't ruled out. No run was made at a positive charge, since the search stops where PBEsol shows no level of the defect's own for more holes, so such a state isn't ruled out.", "With so narrow a gap in r²SCAN the bands are far from parabolic, so the band mass is rough, and so is a shallow level's depth.", "In r²SCAN+rVV10 the crystal's bands meet or nearly do, so its step to the valence-band top is rough."]}, "run_times": {"this_property": ["Our DFT code, r²SCAN single point, 2 runs (12 atoms): 9 s (45 k-points) and 44 s (300 k-points) on 4 vCPUs (Intel Xeon 6975P-C).", "Our DFT code, r²SCAN single point with band energies, 3 runs (12 atoms): from 22 s (160 k-points, bands at 10 k-points) to 40 s (160 k-points, bands at 248 k-points) on 4 vCPUs, summing to 85 s.", "Our DFT code, HSE06 single point with band energies (12 atoms, 54 k-points, bands at 7 k-points): 5.2 min on 16 vCPUs (Intel Xeon Platinum 8488C).", "Our DFT code, HSE06 single point (12 atoms, 54 k-points): 3.8 min on 16 vCPUs (AMD EPYC).", "Our DFT code, r²SCAN DFPT permittivity and Born charges with their ground state, stopped by an error (12 atoms, 45 k-points): 8.2 min on 16 vCPUs (Intel Xeon).", "Our DFT code, HSE06 DFPT permittivity and Born charges with their ground state (12 atoms, 45 k-points): 31 min on 32 vCPUs (AMD EPYC).", "Our DFT code, r²SCAN DFPT Γ-point phonons with their ground state (12 atoms, 45 k-points): 69 min on 4 vCPUs (Intel Xeon 6975P-C).", "pydefect, finite-size charge corrections, 14 runs: 2 to 3 s each on 4 vCPUs (AMD EPYC), summing to 30 s.", "Its runs, timed or not, include those on the perfect crystal, and the semilocal search for the defect's structures."]}}